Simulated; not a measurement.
{"property": "core-level binding energies and their shifts (XPS)", "surface": "hydroxylated monoclinic HfO₂(-111), with 2.3 terminal OH and 2.3 bridging OH per nm²", "species": "What this step leaves on the surface.", "step": "First ligand exchange, on hydroxylated monoclinic HfO₂(-111), with 2.3 terminal OH and 2.3 bridging OH per nm²: W(NtBu)₂(NMe₂)₂ binds at O–H and loses NMe₂ as HNMe₂", "equation": "O–H* + W(NtBu)₂(NMe₂)₂ → O–W(NtBu)₂(NMe₂)* + HNMe₂", "notation": "A star marks what is bound to the surface. NtBu is tert-butylimido and NMe₂ is dimethylamido.", "molecules": ["W(NtBu)₂(NMe₂)₂, bis(tert-butylimido)bis(dimethylamido)tungsten (BTBMW)", "HNMe₂, dimethylamine"], "structure_from": "r²SCAN+rVV10 in our DFT code relaxed it, after a search with a learned potential. In that functional the step's energy is -2.76 eV, where a negative one is downhill. That doesn't show that the step occurs, and the product may have lower forms.", "series": ["Core levels after a step on several surfaces: W(NtBu)₂(NMe₂)₂ binds at X–H and loses NMe₂ as HNMe₂, changing the surface", "Core levels after a step on hydroxylated monoclinic HfO₂(-111), with 2.3 terminal OH and 2.3 bridging OH per nm²: M(NtBu)₂(NMe₂)₂ binds at O–H and loses NMe₂ as HNMe₂, changing the central atom M"], "slab": "The slab was cut from the bulk crystal, with 3 trilayers, of which the lowest is held. Water was split on it, at places that were sought with the learned potential PET-MAD and ranked in r²SCAN+rVV10. Its back has the same ending, which is held too. Here its cell has 78 O, 36 Hf, 35 H, W, 10 C and 3 N in all, on 1.31 nm², which makes 0.76 of the added species per nm². A terminal OH can lean over to bridge two Hf at almost no change of energy, so an adsorbate can move it. On the like face of ZrO₂ every OH is bridging.", "definition": "A binding energy is the energy that takes one electron out of that atom's core shell, with the other electrons relaxed and the nuclei held, as in the main line of an X-ray photoelectron spectrum (XPS). It counts from the clean face's vacuum level, with the substrate's own lines held where they are on the clean face, as spectra are aligned in practice. A measured spectrum counts from the sample's Fermi level, and so lies several eV lower, so it's the distances between the lines here, the substrate's included, that compare with one. A shift is this line less the other, so that a positive one is a higher binding energy. Its initial-state part is the change in the depth of the shell's Kohn–Sham level without a hole, and its final-state part is the rest, which is negative where the hole is better screened. Satellites, multiplets and vibrations are left out.", "method": "Plane-wave PAW DFT in VASP 6.6.1, in r²SCAN, HSE06 and PBEsol, all on that one structure, with a cutoff of 450 eV, real-space projectors, Gaussian smearing of 0.05 eV, the Γ point, and the Coulomb kernel cut off across the vacuum. The PAW files are O, Hf_sv_GW, H, W_sv_GW, C and N_GW. Each energy is the difference of two self-consistent total energies, with and without the hole (ΔSCF). The hole is spherical and has no spin, and the rest of the core is frozen. The runs have no spin. The electron leaves the slab. Our own classical correction turns the thin slab, with a hole in every cell, into a thick solid with one hole. It treats the hole as a charge in a layered dielectric (after Komsa and Pasquarello, Phys. Rev. Lett. 110, 095505, 2013), whose permittivity is the slab's own answer to a field in r²SCAN. With a hole the bands' fillings are held, with few or no empty bands, so VASP's warnings of too few bands and of their order are expected. The energy is minimised until a step gains under 3 meV, or for at most 16 steps (twice, if those still gain over 30), in PBEsol from the ground state's orbitals, and then in each other functional from the last one's. That aims at the state which grows out of the ground state, though where the hole pulls an empty level down, electrons can drift into it. Charges are Bader's, from critic2, and count the hole's own. They're only a rough guide to a shift, since a hole makes its atom's basin swell, and the border between two atoms of one element moves easily. So a species' gain of Bader electrons overstates what the hole draws from the slab, most of all where its atom is bonded to the surface. A bond here is a distance within about 0.4 Å of the sum of two covalent radii.", "scale": "The calculation gives only differences, so each functional is made to match one measured line of each element, which no shift depends on: W 4f7/2 at 31.4 eV from the Fermi level in tungsten (as given by the X-Ray Data Booklet), with HSE06 made to match r²SCAN on a smaller cell of it; N 1s at 405.52 eV in NH3 gas (as given by Jana and Herbert, 2023); C 1s at 290.84 eV in CH4 gas (as given by Wang and Chong, 2025); Hf 4f7/2 at 14.2 eV from the Fermi level in hafnium (as given by the X-Ray Data Booklet), with HSE06 made to match r²SCAN on HfCl4 gas instead; O 1s at 539.9 eV in H2O gas (as given by Ozaki et al., 2016). ", "known_errors": "Our lab check was on OH, water and small molecules on oxides, half of them on TiO₂. r²SCAN missed 14 measured shifts between two lines of one element in one sample by 0.30 eV on average, or 11% of their mean size (HSE06 by 0.31 eV and PBEsol by 0.29 eV), and by 1.1 at most, and had the right sign in 14 of the 14 of 0.2 eV or more. It missed 4 distances between lines of unlike elements by 0.34 eV on average, or 0.16% (HSE06 by 0.26 eV and PBEsol by 0.53 eV), and by 0.5 at most. That met our own marks. It had no case like this one, with such a species on this sort of substrate, so these values' errors may be larger. A transition metal's own line in a compound is less sure: r²SCAN missed 6 measured shifts of Ti, Cr, Fe and Co between gases by 0.45 eV on average, or 18% (HSE06 by 0.30 eV). The scale of W and Hf is set in a metallic crystal, and carries over to other materials less well. On such scales r²SCAN's binding energies of gases were off from measurements by -0.1 to +0.1 eV for Sn, -1.2 to -0.3 eV for Ti, -1.1 to -0.3 eV for Cr, +0.3 to +0.4 eV for Fe and +0.2 to +0.9 eV for Co (at most 0.3%), and no other element was tested. A distance between such a line and another element's has that error too, and shifts between like compounds should be surer. On the molecules by which we chose the PAW files, r²SCAN's shifts differed on average from those of all-electron PySCF, whose whole core relaxes, by 0.07 eV for W (1%; 4 molecules; 0.03 eV in the final-state part alone), 0.04 eV for N (1%; 8 molecules; 0.02 eV in the final-state part alone), 0.05 eV for C (1%; 10 molecules; 0.03 eV in the final-state part alone), 0.04 eV for Hf (2%; 3 molecules; 0.25 eV in the final-state part alone) and 0.03 eV for O (2%; 8 molecules; 0.05 eV in the final-state part alone). In tests on a few insulators and semiconductors, a line moved by 0.03 eV on average and 0.16 at most with the holes twice as far apart, at the same coverage (21 holes, in PBEsol); by 0.03 eV on average and 0.10 at most with a thicker slab (9 holes, in PBEsol); by 0.01 eV on average and 0.08 at most with a finer k-mesh (15 holes, in PBEsol); by 0.03 eV on average and 0.13 at most with a cutoff of 600 eV and exact projectors (9 holes, in r²SCAN). Between our thin slabs of one compound, the distance of the substrate's own lines from each other varies by up to about 0.4 eV (0.7 in SrTiO₃). No shift of a surface species from a free molecule was checked against measurements, and such a one also has the error of the face's vacuum level. The lines are for this coverage, and include the field of the species in the other cells. In three PBEsol tests outside metals, a quarter of the coverage moved a line by 0.14 to 0.37 eV, or 14 to 27% of the species' change to the vacuum level. A line also depends on its structure: bonds 0.02 Å shorter moved one molecule's Hf 4f by 0.22 eV.", "substrate": {"about": "Its own lines are of a hole on one atom near the clean slab's middle, which is only 5 Å under its outermost atoms, moved by their initial-state shifts to the mean of that element's atoms there.", "binding_energy_eV": {"Hf 4f7/2": {"r²SCAN": 21.33, "HSE06": 21.31, "PBEsol": 20.97}, "O 1s": {"r²SCAN": 535.2, "HSE06": 535.2, "PBEsol": 535.35}}, "standard_deviation_of_those_atoms'_levels_in_r²SCAN_eV": {"Hf": 0.05, "O": 0.21}, "electronic_permittivity_in_the_slab's_middle_in_r²SCAN": 4.5, "change_of_the_vacuum_level_from_the_clean_face's_in_r²SCAN_eV": -0.68}, "lines": [{"line": "W 4f7/2", "atom": "W1", "which_is": "W in C10H24N3W, bonded to 3 N, and to 2 O of the surface", "atoms_like_it_with_itself": 1, "bond_lengths_ang": {"N": [1.75, 1.89, 2.08], "surface O": [1.86, 2.18]}, "height_over_the_clean_face's_outermost_heavy_atom_ang": 0.8, "binding_energy_eV": {"r²SCAN": 38.72, "HSE06": 38.95, "PBEsol": 38.39}, "shifts": [{"from": "free W(NtBu)2(NMe2)2's W bonded to 4 N", "eV": {"r²SCAN": 0.58, "HSE06": 0.63, "PBEsol": 0.53}, "initial-state_part_in_r²SCAN_eV": 1.59, "final-state_part_in_r²SCAN_eV": -1.01}], "in_r²SCAN": {"bader_charge_without_and_with_the_hole_e": [2.55, 2.29], "species'_gain_of_bader_electrons_with_the_hole": 0.38, "correction_for_the_hole's_images_already_included_eV": 2.82}}, {"line": "N 1s", "atom": "N2", "which_is": "N in C10H24N3W, bonded to 2 C and W, and to Hf of the surface", "atoms_like_it_with_itself": 1, "bond_lengths_ang": {"C": [1.47, 1.49], "W": [2.08], "surface Hf": [2.49]}, "height_over_the_clean_face's_outermost_heavy_atom_ang": 0.7, "binding_energy_eV": {"r²SCAN": 403.41, "HSE06": 403.52, "PBEsol": 403.55}, "shifts": [{"from": "free W(NtBu)2(NMe2)2's N bonded to 2 C and W", "eV": {"r²SCAN": 0.08, "HSE06": 0.14, "PBEsol": 0.06}, "initial-state_part_in_r²SCAN_eV": 1.07, "final-state_part_in_r²SCAN_eV": -0.99}], "in_r²SCAN": {"bader_charge_without_and_with_the_hole_e": [-1.28, -1.2], "species'_gain_of_bader_electrons_with_the_hole": 0.23, "correction_for_the_hole's_images_already_included_eV": 2.75}}, {"line": "C 1s", "atom": "C3", "which_is": "C in C10H24N3W, bonded to 3 H and N", "atoms_like_it_with_itself": 2, "bond_lengths_ang": {"H": [1.09, 1.09, 1.1], "N": [1.49]}, "height_over_the_clean_face's_outermost_heavy_atom_ang": 1.2, "binding_energy_eV": {"r²SCAN": 290.0, "HSE06": 290.05, "PBEsol": 289.93}, "shifts": [{"from": "free W(NtBu)2(NMe2)2's C bonded to 3 H and N", "eV": {"r²SCAN": -0.87, "HSE06": -0.84, "PBEsol": -0.9}, "initial-state_part_in_r²SCAN_eV": 0.28, "final-state_part_in_r²SCAN_eV": -1.15}], "in_r²SCAN": {"bader_charge_without_and_with_the_hole_e": [0.2, -0.82], "species'_gain_of_bader_electrons_with_the_hole": 0.17, "range_of_the_like_atoms'_initial-state_shifts_from_this_one_eV": [0.0, 0.27], "correction_for_the_hole's_images_already_included_eV": 2.77}}, {"line": "N 1s", "atom": "N4", "which_is": "N in C10H24N3W, bonded to C and W, and to Hf of the surface", "atoms_like_it_with_itself": 1, "bond_lengths_ang": {"C": [1.5], "W": [1.89], "surface Hf": [2.29]}, "height_over_the_clean_face's_outermost_heavy_atom_ang": 0.7, "binding_energy_eV": {"r²SCAN": 401.85, "HSE06": 401.97, "PBEsol": 402.06}, "shifts": [{"from": "free W(NtBu)2(NMe2)2's N bonded to C and W", "eV": {"r²SCAN": -0.21, "HSE06": -0.17, "PBEsol": -0.22}, "initial-state_part_in_r²SCAN_eV": 0.82, "final-state_part_in_r²SCAN_eV": -1.03}], "in_r²SCAN": {"bader_charge_without_and_with_the_hole_e": [-1.27, -1.18], "species'_gain_of_bader_electrons_with_the_hole": 0.3, "correction_for_the_hole's_images_already_included_eV": 2.76}}, {"line": "N 1s", "atom": "N5", "which_is": "N in C10H24N3W, bonded to C and W", "atoms_like_it_with_itself": 1, "bond_lengths_ang": {"C": [1.44], "W": [1.75]}, "height_over_the_clean_face's_outermost_heavy_atom_ang": 2.4, "binding_energy_eV": {"r²SCAN": 402.35, "HSE06": 402.5, "PBEsol": 402.51}, "shifts": [{"from": "free W(NtBu)2(NMe2)2's N bonded to C and W", "eV": {"r²SCAN": 0.29, "HSE06": 0.36, "PBEsol": 0.23}, "initial-state_part_in_r²SCAN_eV": 1.23, "final-state_part_in_r²SCAN_eV": -0.94}], "in_r²SCAN": {"bader_charge_without_and_with_the_hole_e": [-1.17, -1.08], "species'_gain_of_bader_electrons_with_the_hole": 0.29, "correction_for_the_hole's_images_already_included_eV": 2.82}}, {"line": "C 1s", "atom": "C6", "which_is": "C in C10H24N3W, bonded to N and 3 C", "atoms_like_it_with_itself": 1, "bond_lengths_ang": {"N": [1.5], "C": [1.53, 1.53, 1.54]}, "height_over_the_clean_face's_outermost_heavy_atom_ang": 1.8, "binding_energy_eV": {"r²SCAN": 290.58, "HSE06": 290.67, "PBEsol": 290.66}, "shifts": [{"from": "free W(NtBu)2(NMe2)2's C bonded to N and 3 C", "eV": {"r²SCAN": -0.41, "HSE06": -0.41, "PBEsol": -0.45}, "initial-state_part_in_r²SCAN_eV": 0.57, "final-state_part_in_r²SCAN_eV": -0.98}], "in_r²SCAN": {"bader_charge_without_and_with_the_hole_e": [0.39, -0.69], "species'_gain_of_bader_electrons_with_the_hole": 0.18, "correction_for_the_hole's_images_already_included_eV": 2.87}}, {"line": "C 1s", "atom": "C7", "which_is": "C in C10H24N3W, bonded to N and 3 C", "atoms_like_it_with_itself": 1, "bond_lengths_ang": {"N": [1.44], "C": [1.53, 1.53, 1.54]}, "height_over_the_clean_face's_outermost_heavy_atom_ang": 3.6, "binding_energy_eV": {"r²SCAN": 291.2, "HSE06": 291.31, "PBEsol": 291.27}, "shifts": [{"from": "free W(NtBu)2(NMe2)2's C bonded to N and 3 C", "eV": {"r²SCAN": 0.21, "HSE06": 0.23, "PBEsol": 0.16}, "initial-state_part_in_r²SCAN_eV": 0.98, "final-state_part_in_r²SCAN_eV": -0.77}], "in_r²SCAN": {"bader_charge_without_and_with_the_hole_e": [0.47, -0.66], "species'_gain_of_bader_electrons_with_the_hole": 0.2, "correction_for_the_hole's_images_already_included_eV": 3.05}}, {"line": "C 1s", "atom": "C8", "which_is": "C in C10H24N3W, bonded to 3 H and C", "atoms_like_it_with_itself": 3, "bond_lengths_ang": {"H": [1.09, 1.09, 1.09], "C": [1.53]}, "height_over_the_clean_face's_outermost_heavy_atom_ang": 2.3, "binding_energy_eV": {"r²SCAN": 289.31, "HSE06": 289.34, "PBEsol": 289.31}, "shifts": [{"from": "free W(NtBu)2(NMe2)2's C bonded to 3 H and C", "eV": {"r²SCAN": -0.54, "HSE06": -0.54, "PBEsol": -0.58}, "initial-state_part_in_r²SCAN_eV": 0.35, "final-state_part_in_r²SCAN_eV": -0.89}], "in_r²SCAN": {"bader_charge_without_and_with_the_hole_e": [0.05, -1.11], "species'_gain_of_bader_electrons_with_the_hole": 0.15, "range_of_the_like_atoms'_initial-state_shifts_from_this_one_eV": [-0.05, 0.05], "correction_for_the_hole's_images_already_included_eV": 2.9}}, {"line": "C 1s", "atom": "C9", "which_is": "C in C10H24N3W, bonded to 3 H and C", "atoms_like_it_with_itself": 3, "bond_lengths_ang": {"H": [1.09, 1.09, 1.09], "C": [1.53]}, "height_over_the_clean_face's_outermost_heavy_atom_ang": 4.8, "binding_energy_eV": {"r²SCAN": 290.0, "HSE06": 290.06, "PBEsol": 290.0}, "shifts": [{"from": "free W(NtBu)2(NMe2)2's C bonded to 3 H and C", "eV": {"r²SCAN": 0.15, "HSE06": 0.17, "PBEsol": 0.11}, "initial-state_part_in_r²SCAN_eV": 0.86, "final-state_part_in_r²SCAN_eV": -0.71}], "in_r²SCAN": {"bader_charge_without_and_with_the_hole_e": [0.01, -1.09], "species'_gain_of_bader_electrons_with_the_hole": 0.17, "range_of_the_like_atoms'_initial-state_shifts_from_this_one_eV": [-0.06, 0.02], "correction_for_the_hole's_images_already_included_eV": 3.22}}, {"line": "Hf 4f7/2", "atom": "Hf10", "which_is": "surface Hf bonded to 6 O, and to N of the species", "atoms_like_it_with_itself": 2, "bond_lengths_ang": {"O": [2.05, 2.14, 2.17, 2.18, 2.19, 2.22], "species N": [2.29]}, "height_over_the_clean_face's_outermost_heavy_atom_ang": -1.5, "binding_energy_eV": {"r²SCAN": 21.33, "HSE06": 21.33, "PBEsol": 20.98}, "shifts": [{"from": "the substrate's own line", "eV": {"r²SCAN": 0.01, "HSE06": 0.02, "PBEsol": 0.0}, "initial-state_part_in_r²SCAN_eV": 0.06, "final-state_part_in_r²SCAN_eV": -0.05}], "in_r²SCAN": {"bader_charge_without_and_with_the_hole_e": [2.65, 2.77], "correction_for_the_hole's_images_already_included_eV": 2.57}}, {"line": "O 1s", "atom": "O11", "which_is": "surface O bonded to 3 Hf, and to W of the species", "atoms_like_it_with_itself": 1, "bond_lengths_ang": {"Hf": [2.17, 2.22, 2.24], "species W": [2.18]}, "height_over_the_clean_face's_outermost_heavy_atom_ang": -1.3, "binding_energy_eV": {"r²SCAN": 535.12, "HSE06": 535.17, "PBEsol": 535.26}, "shifts": [{"from": "the substrate's own line", "eV": {"r²SCAN": -0.08, "HSE06": -0.03, "PBEsol": -0.09}, "initial-state_part_in_r²SCAN_eV": -0.03, "final-state_part_in_r²SCAN_eV": -0.05}], "in_r²SCAN": {"bader_charge_without_and_with_the_hole_e": [-1.35, -0.83], "correction_for_the_hole's_images_already_included_eV": 2.6}}, {"line": "O 1s", "atom": "O12", "which_is": "surface O bonded to Hf, and to W of the species", "atoms_like_it_with_itself": 1, "bond_lengths_ang": {"Hf": [2.07], "species W": [1.86]}, "hydrogen_bonds": ["accepted from O, 1.91 Å from the H"], "height_over_the_clean_face's_outermost_heavy_atom_ang": 0.0, "binding_energy_eV": {"r²SCAN": 535.32, "HSE06": 535.32, "PBEsol": 535.44}, "shifts": [{"from": "the substrate's own line", "eV": {"r²SCAN": 0.11, "HSE06": 0.13, "PBEsol": 0.1}, "initial-state_part_in_r²SCAN_eV": 0.3, "final-state_part_in_r²SCAN_eV": -0.19}], "in_r²SCAN": {"bader_charge_without_and_with_the_hole_e": [-1.16, -0.73], "correction_for_the_hole's_images_already_included_eV": 2.69}}], "agreement_of_the_functionals": {"shifts_whose_sign_they_agree_on": 8, "shifts_whose_sign_they_disagree_on": 0, "other_shifts_within_0.1_eV_of_zero_in_one_or_more": 4, "their_mean_span": "0.06 eV, or 21% of the shifts' mean size"}, "clean_face's_top_atoms'_binding_energies_in_r²SCAN_eV": ["O bonded to H and Hf, 0.0 Å deep: 535.96", "Hf bonded to 7 O, 1.9 Å deep: 21.28", "Hf bonded to 7 O, 2.2 Å deep: 21.59", "O bonded to H and 2 Hf, 0.6 Å deep: 536.22", "O bonded to 3 Hf, 1.3 Å deep: 534.75", "O bonded to 3 Hf, 1.2 Å deep: 535.15", "Hf bonded to 6 O, 1.9 Å deep: 21.52", "O bonded to 4 Hf, 2.8 Å deep: 535.51", "O bonded to 3 Hf, 2.0 Å deep: 534.75", "O bonded to 3 Hf, 1.7 Å deep: 535.11", "O bonded to 3 Hf, 3.2 Å deep: 535.19"], "structure": {"about": "In Å, with z along the outward normal. The atoms with lines are numbered, and the rest of the species and the slab's nearest atoms follow.", "cell_ang": [[11.87, 0.0, 0.0], [-4.945, 11.033, 0.0], [0.0, 0.0, 27.0]], "atoms": ["W1 0.00 0.00 0.00", "N2 1.20 -1.69 -0.14", "C3 2.52 -1.28 0.39", "N4 0.80 1.71 -0.11", "N5 -0.57 -0.19 1.65", "C6 0.98 2.70 1.01", "C7 -1.41 -0.41 2.80", "C8 -0.40 3.14 1.52", "C9 -0.82 0.28 4.03", "Hf10 1.49 2.02 -2.26", "O11 0.56 0.01 -2.11", "O12 -1.66 -0.08 -0.83", "C -1.53 -1.91 3.07", "C -2.80 0.16 2.47", "H -0.57 -2.34 3.34", "H -1.91 -2.43 2.19", "H -2.23 -2.08 3.89", "H -0.73 1.36 3.88", "H -1.46 0.10 4.90", "H 0.18 -0.12 4.25", "H -3.48 -0.03 3.31", "H -3.20 -0.32 1.58", "H -2.75 1.23 2.29", "C 1.73 3.97 0.58", "C 1.82 2.05 2.11", "H 2.65 3.75 0.04", "H 1.09 4.63 0.01", "H 2.03 4.51 1.49", "H 1.36 1.12 2.47", "H 2.81 1.82 1.73", "H 1.92 2.73 2.96", "H -0.97 3.59 0.70", "H -0.29 3.88 2.31", "H -0.96 2.29 1.90", "C 0.76 -2.87 0.64", "H 3.23 -2.11 0.24", "H 2.89 -0.40 -0.13", "H 2.45 -1.07 1.46", "H 1.41 -3.72 0.40", "H -0.27 -3.13 0.41", "H 0.86 -2.66 1.71", "H -2.55 -1.76 -1.03", "O 2.78 3.56 -2.68", "Hf -1.52 0.43 -2.83", "O 3.34 1.21 -1.45", "O 2.48 1.00 -3.88", "O 4.62 3.48 -0.78", "Hf 1.03 -2.05 -2.60", "O 0.42 3.89 -2.03", "O -0.26 2.00 -3.57", "O 3.90 -3.97 -0.81", "O -0.24 -3.62 -1.97", "H 3.86 1.92 -1.01", "H 4.74 -4.05 -0.34", "O -1.05 -1.56 -3.41", "O 3.05 -1.45 -2.53", "O -3.49 -0.14 -2.80", "H 3.08 -5.45 -1.05", "O -3.07 -2.50 -1.42", "O 2.54 -6.20 -1.43", "H 5.47 3.44 -0.33", "Hf 1.68 5.39 -2.73", "O -2.59 2.25 -2.56", "O 2.13 -3.83 -2.71", "Hf 4.23 0.16 -3.04"]}, "run_times": ["the ground state of a slab in VASP, in PBEsol and then r²SCAN and then HSE06, with its answer to a field (163 atoms): 4,561 s on 16 vCPUs (Intel Xeon).", "a core hole of a slab in VASP, in PBEsol and then r²SCAN and then HSE06, 12 runs (163 atoms): 2,955 to 8,372 s each on 16 vCPUs (AMD EPYC, Intel Xeon)."]}